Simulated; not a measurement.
{"formula": "BaSrRh2In4", "space_group": "Amm2", "property": "plasma frequency and Fermi velocity", "method": {"name": "r²SCAN", "program": "The DFT code and BoltzTraP2 26.3.1", "known_error": "In our tests on 28 metals, its plasma frequencies missed the measured ones by 13% in the median and were mostly too high, most of all in the magnets Fe and FeSn, at 1.7 and 2.6 times the measured."}, "notes": ["BoltzTraP2 interpolated the bands from 1212 irreducible k-points. The sums over the Fermi surface are at 300 K, without spin–orbit coupling. The plasma frequency is Drude's, unscreened. All electrons are taken to have one mean free path λ, which isn't calculated. Correlations that make electrons heavier are left out."], "values": {"plasma_frequency_eV": 3.9, "rms_fermi_velocity_1e5_m_per_s": 5.74, "resistivity_times_mean_free_path_1e-16_ohm_m2": 19.6, "lowest_plasma_frequency_eV": 2.95, "highest_plasma_frequency_eV": 4.48, "resistivity_times_mean_free_path_along_best_axis_1e-16_ohm_m2": 14.7, "resistivity_times_mean_free_path_along_worst_axis_1e-16_ohm_m2": 30.4}, "structure": {"cell": {"a": 8.031, "b": 4.465, "c": 11.202}, "sites": [["Ba", "2a", 0, 0, 0], ["Sr", "2b", 0.5, 0, 0.1072], ["Rh", "2a", 0, 0, 0.2678], ["Rh", "2b", 0.5, 0, 0.8355], ["In", "4c", 0.1989, 0, 0.7157], ["In", "4c", 0.3085, 0, 0.3899]], "relaxed_in": "r²SCAN", "starting_structure": "a calculated one from the Open Quantum Materials Database"}, "ground_state": {"method": "r²SCAN", "program": "dft", "energy_above_hull_meV_per_atom": 5, "magnetic_order": "none"}, "notes_on_the_results": {"notes": ["The plasma frequency is 4.48 eV along b, 4.11 along a and 2.95 along c, with a root mean square of 3.90. On their own k-mesh, these sums have 0.44 states per eV and atom at the Fermi level.", "The resistivity times λ is 14.7 × 10⁻¹⁶ Ω m² along b, 19.3 along a and 30.4 along c, with a harmonic mean of 19.6."]}, "run_times": {"this_property": ["r²SCAN single point with band energies (8 atoms, 240 k-points, bands at 88 k-points): 39 s on 4 vCPUs (AMD EPYC).", "r²SCAN single point with band energies, 6 runs (8 atoms, 240 k-points): from 20 s (bands at 193 k-points) to 48 s (bands at 1,212 k-points) on 16 vCPUs (AMD EPYC), summing to 3.0 min.", "BoltzTraP2, band interpolation and Boltzmann transport, 4 runs (8 atoms, 5 bands): from 5 s (88 irreducible k-points) to 13 s (1,212 irreducible k-points) on 4 vCPUs (AMD EPYC), summing to 31 s.", "Together these used 52 vCPU-minutes."]}}